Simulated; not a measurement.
{"formula": "ZrO2", "crystal": "monoclinic ZrO2", "space_group": "P2_1/c", "property": "how much a point defect lowers the lattice thermal conductivity", "of": {"defect": "F on O's site", "site": "4e (0.4302, 0.1654, 0.6567)", "charge": 1, "unpaired_electrons": 0, "guest's_distance_from_that_site_in_r²SCAN_Å": 0.06, "masses_amu": {"F": 19.0, "O": 16.0}, "1e20_per_cm3_as_percent_of_the_atoms": 0.12}, "series": ["Defects on O's site in monoclinic ZrO2, at a charge of +1, as scatterers of heat", "F on O's site in monoclinic ZrO2, at each charge, as a scatterer of heat", "F on O's site in different crystals, at a charge of +1, as a scatterer of heat"], "method": {"programs": "VASP 6.6.1 for the forces, phono3py 4.13 for three-phonon scattering and the Boltzmann equation, FourPhonon 1.3 for four-phonon scattering, and our own scripts for the sum over the three lowest branches, isotope scattering (by Tamura's formula), relaxations, force constants and T-matrix", "steps": ["The defect's spin and starting structure were taken from a separate search of ours in VASP, among several structures. By that search's energies in r²SCAN, set against HSE06's band edges, this is its stable charge for Fermi levels from 0 to 4.8 eV above the valence-band top, in a gap of 5.21 eV.", "It was relaxed in r²SCAN in supercells of 72 and 144 sites, and from r²SCAN's structure in HSE06 and in PBEsol in 72, each at that method's own lattice constants, in a uniform background charge. Its distances and stretching constants are given for the large supercell in r²SCAN, and for the small one in the other two.", "In each of those, force constants were calculated for the guest and its first neighbours, and for any far-moved or spin-bearing atoms and their neighbours, by moves of ±0.02 Å, with symmetry used for equivalent atoms. In r²SCAN's small supercell that was done for the nearest 14 atoms, out to about the second neighbours, and every method takes the outer ones' part from there. HSE06 and PBEsol take the change from the small supercell to the large one from r²SCAN. Further out, to about 9 Å, the change in the force constants comes from the defect's strain and the pure crystal's third-order constants.", "Each phonon's rate of scattering is the T-matrix's, which holds to all orders for one defect in an endless crystal (after Mingo and others, 2010). It's averaged over the defect's orientations, multiplied by the concentration, and added to the phonon's other rates. A rate that is given for a frequency is a weighted mean over the phonons within about 12% of it, each scaled to it as the fourth power (or within about 20% and as the square, for the pure crystal's). So near a sharp resonance it can be far from the rate at that very frequency. Mass and bonds interfere, so their separate parts don't add up to the whole. A resonance here is a frequency at which one scattering channel's phase shift rises through an odd multiple of π/2, where that channel scatters as strongly as it can. It may be sharp or very broad, and is counted only if the shift goes on by at least 0.1π before it falls back. The shifts are found with the crystal's spectrum smoothed over about 0.2% of its highest frequency, so a resonance that needs a sharper feature of that spectrum, such as a flat band's edge, isn't counted. In 200 tests on coarser grids of frequencies and wavevectors, 96% gave the same result within 3%. In the others the lowest resonance moved by up to 60%, or was found on only one grid.", "The pure crystal was relaxed in each method, at 0 K and with no thermal expansion. HSE06's was relaxed in r²SCAN with the hybrid's change in the forces and stress added, as found in a supercell of 72 atoms.", "Its harmonic force constants come from moving each atom by ±0.02 Å, in r²SCAN in a supercell of 144 atoms. HSE06's and PBEsol's are those, plus the method's own difference from r²SCAN in 72 atoms. Each supercell has one k-point, away from Γ, and a cutoff of 420 eV. The dipoles' long-range part has VASP's Born charges in PBEsol, and the electronic permittivity in r²SCAN from our DFT code. It's multiplied by 1.04 in HSE06 and 0.92 in PBEsol, as fitted to their distant force constants.", "Its third- and fourth-order constants were fitted to the forces in small, randomly shaken supercells, in r²SCAN and in PBEsol. HSE06 has no fit of its own. It takes r²SCAN's, with the third order multiplied by 1.03, the ratio of the two methods' cubic forces in one shaken supercell.", "The conductivity is the lattice's alone, with three-phonon, four-phonon and natural isotope scattering, and is a mean over directions unless one is named. Relaxation times were summed over a mesh of 2,197 wavevectors, except in the three lowest branches, which our own script summed over 6,000 distinct ones that crowd towards Γ. There the three- and four-phonon rates are interpolated, with the three-phonon ones near Γ calculated on meshes two and four times as fine. For longer waves than were calculated, both are taken to fall as the square of the frequency. What the full solution of the Boltzmann equation adds to the relaxation times' result was taken from a mesh of 125 wavevectors, and the tunnelling between branches was added."], "known_error": "This method missed our pass mark against measurements at 300 K. For 11 impurities that give few free carriers, r²SCAN's added thermal resistivity is typically off by a factor of 1.6, either way, where the mark was 1.5. The worst three are off by 2.5 to 3, and the conductivity itself typically by 22%. Of 21 pairs of their samples that differ clearly, 15 are in the right order. A twelfth impurity gave no result. No oxide is in that check. It's much worse for dopants that give free carriers. For five in Si, 3C-SiC and GaN, the measured added resistivity is typically four times r²SCAN's, and can be far more, probably because the carriers' own scattering is left out. So these values aren't those of a crystal with that many free carriers. The change in the force constants is cut off beyond the nearest atoms, in every method alike. Against r²SCAN's own forces for a frozen sound wave, on ten dopants, that put the bonds' part of the scattering off by about 10% in the middle of the acoustic band, and by a typical factor of 1.5 (2.7 at worst) at the lowest frequencies tested, either way. Against published calculations of 12 defects, r²SCAN's added resistivity is within 40% for nine. For three shallow dopants it's about two to four times smaller than theirs, which we haven't explained."}, "results": {"r²SCAN": {"mean_conductivity_at_300_K_without_free_carriers_W_per_m_K": {"pure": 10.9, "1e17 per cm³": 10.9, "1e18 per cm³": 10.9, "1e19 per cm³": 10.8, "1e20 per cm³": 10.5, "1e21 per cm³": 8.67}, "defects_per_cm3_that_lower_it_by": {"a tenth": 3.7e+20, "half": "over 1e21"}, "with_1e20_defects_per_cm3": {"fall_at_300_K_percent": 3.3, "added_thermal_resistivity_at_300_K_m_K_per_kW": 3.1, "conductivity_at_300_K_with_part_of_the_scattering_W_per_m_K": {"the change of mass alone": 10.9, "the change of the bonds alone": 10.5}, "other_conductivities_W_per_m_K": {"along a, at 300 K": {"pure": 10.6, "with_defects": 10.2}, "along b, at 300 K": {"pure": 12.6, "with_defects": 12.2}, "across a and b, at 300 K": {"pure": 9.39, "with_defects": 9.06}, "at 200 K": {"pure": 17.6, "with_defects": 16.6}, "at 400 K": {"pure": 8.03, "with_defects": 7.85}, "at 600 K": {"pure": 5.47, "with_defects": 5.4}, "with boundaries that limit free paths to 20 nm, at 300 K": {"pure": 5.2, "with_defects": 5.02}, "with boundaries that limit free paths to 100 nm, at 300 K": {"pure": 7.6, "with_defects": 7.31}, "with boundaries that limit free paths to 1000 nm, at 300 K": {"pure": 9.68, "with_defects": 9.33}}, "below_which_half_of_the_heat_is_carried_by_relaxation_times_at_300_K": {"frequency_THz": {"pure": 2.9}, "free_path_nm": {"pure": 27}}, "mean_scattering_rates_of_phonons_at_300_K_per_ns": {"1.5 THz": {"by_the_defects": 0.2, "by_their_mass_alone": 0.00069, "by_their_bonds_alone": 0.2, "in_the_pure_crystal": 55}, "2 THz": {"by_the_defects": 0.61, "by_their_mass_alone": 0.0024, "by_their_bonds_alone": 0.61, "in_the_pure_crystal": 85}, "3 THz": {"by_the_defects": 5.1, "by_their_mass_alone": 0.024, "by_their_bonds_alone": 4.6, "in_the_pure_crystal": 170}, "4 THz": {"by_the_defects": 22, "by_their_mass_alone": 0.33, "by_their_bonds_alone": 18, "in_the_pure_crystal": 270}, "6 THz": {"by_the_defects": 48, "by_their_mass_alone": 1.7, "by_their_bonds_alone": 41, "in_the_pure_crystal": 480}, "8 THz": {"by_the_defects": 47, "by_their_mass_alone": 3.6, "by_their_bonds_alone": 43, "in_the_pure_crystal": 680}}}, "lowest_resonance": {"frequency_THz": 9.7}, "the_guest's_neighbours": [{"to": "1 Zr", "distance_Å": 2.17, "stretching_constant_eV_per_Å2": 4.0}, {"to": "1 Zr", "distance_Å": 2.2, "stretching_constant_eV_per_Å2": 2.7}, {"to": "1 Zr", "distance_Å": 2.3, "stretching_constant_eV_per_Å2": 1.2}, {"to": "1 O", "distance_Å": 2.5, "stretching_constant_eV_per_Å2": 3.6}, {"to": "1 O", "distance_Å": 2.56, "stretching_constant_eV_per_Å2": 3.2}], "O's_neighbours_in_the_pure_crystal": [{"to": "1 Zr", "distance_Å": 2.06, "stretching_constant_eV_per_Å2": 6.4}, {"to": "1 Zr", "distance_Å": 2.07, "stretching_constant_eV_per_Å2": 5.7}, {"to": "1 Zr", "distance_Å": 2.16, "stretching_constant_eV_per_Å2": 3.1}, {"to": "1 O", "distance_Å": 2.55, "stretching_constant_eV_per_Å2": 4.5}, {"to": "1 O", "distance_Å": 2.59, "stretching_constant_eV_per_Å2": 4.3}], "principal_stiffnesses_against_moving_that_atom_alone_eV_per_Å2": {"F": [2.7, 8.2, 14.9], "O in the pure crystal": [4.5, 13.3, 23.7]}}, "HSE06": {"mean_conductivity_at_300_K_without_free_carriers_W_per_m_K": {"pure": 10.7, "1e17 per cm³": 10.7, "1e18 per cm³": 10.7, "1e19 per cm³": 10.7, "1e20 per cm³": 10.3, "1e21 per cm³": 8.53}, "defects_per_cm3_that_lower_it_by": {"a tenth": 3.6e+20, "half": "over 1e21"}, "with_1e20_defects_per_cm3": {"fall_at_300_K_percent": 3.4, "added_thermal_resistivity_at_300_K_m_K_per_kW": 3.3, "conductivity_at_300_K_with_part_of_the_scattering_W_per_m_K": {"the change of mass alone": 10.7, "the change of the bonds alone": 10.4}, "other_conductivities_W_per_m_K": {"along a, at 300 K": {"pure": 10.7, "with_defects": 10.3}, "along b, at 300 K": {"pure": 12.0, "with_defects": 11.6}, "across a and b, at 300 K": {"pure": 9.44, "with_defects": 9.1}, "at 200 K": {"pure": 17.5, "with_defects": 16.5}, "at 400 K": {"pure": 7.95, "with_defects": 7.76}, "at 600 K": {"pure": 5.42, "with_defects": 5.35}, "with boundaries that limit free paths to 20 nm, at 300 K": {"pure": 5.15, "with_defects": 4.96}, "with boundaries that limit free paths to 100 nm, at 300 K": {"pure": 7.5, "with_defects": 7.2}, "with boundaries that limit free paths to 1000 nm, at 300 K": {"pure": 9.53, "with_defects": 9.18}}, "below_which_half_of_the_heat_is_carried_by_relaxation_times_at_300_K": {"frequency_THz": {"pure": 2.9}, "free_path_nm": {"pure": 27}}, "mean_scattering_rates_of_phonons_at_300_K_per_ns": {"1.5 THz": {"by_the_defects": 0.19, "by_their_mass_alone": 0.0006, "by_their_bonds_alone": 0.19, "in_the_pure_crystal": 54}, "2 THz": {"by_the_defects": 0.6, "by_their_mass_alone": 0.002, "by_their_bonds_alone": 0.6, "in_the_pure_crystal": 86}, "3 THz": {"by_the_defects": 4.6, "by_their_mass_alone": 0.017, "by_their_bonds_alone": 4.2, "in_the_pure_crystal": 170}, "4 THz": {"by_the_defects": 24, "by_their_mass_alone": 0.32, "by_their_bonds_alone": 19, "in_the_pure_crystal": 280}, "6 THz": {"by_the_defects": 49, "by_their_mass_alone": 1.6, "by_their_bonds_alone": 42, "in_the_pure_crystal": 490}, "8 THz": {"by_the_defects": 52, "by_their_mass_alone": 4.2, "by_their_bonds_alone": 47, "in_the_pure_crystal": 690}}}, "lowest_resonance": {"frequency_THz": 9.8}, "the_guest's_neighbours": [{"to": "1 Zr", "distance_Å": 2.16, "stretching_constant_eV_per_Å2": 3.7}, {"to": "1 Zr", "distance_Å": 2.19, "stretching_constant_eV_per_Å2": 2.4}, {"to": "1 Zr", "distance_Å": 2.3, "stretching_constant_eV_per_Å2": 1.0}, {"to": "1 O", "distance_Å": 2.49, "stretching_constant_eV_per_Å2": 3.7}, {"to": "1 O", "distance_Å": 2.55, "stretching_constant_eV_per_Å2": 3.5}], "O's_neighbours_in_the_pure_crystal": [{"to": "1 Zr", "distance_Å": 2.05, "stretching_constant_eV_per_Å2": 6.2}, {"to": "1 Zr", "distance_Å": 2.06, "stretching_constant_eV_per_Å2": 5.4}, {"to": "1 Zr", "distance_Å": 2.15, "stretching_constant_eV_per_Å2": 3.3}, {"to": "1 O", "distance_Å": 2.54, "stretching_constant_eV_per_Å2": 4.7}, {"to": "1 O", "distance_Å": 2.57, "stretching_constant_eV_per_Å2": 4.8}], "principal_stiffnesses_against_moving_that_atom_alone_eV_per_Å2": {"F": [2.8, 8.2, 14.8], "O in the pure crystal": [4.7, 14.0, 24.1]}}, "PBEsol": {"mean_conductivity_at_300_K_without_free_carriers_W_per_m_K": {"pure": 10.8, "1e17 per cm³": 10.8, "1e18 per cm³": 10.8, "1e19 per cm³": 10.8, "1e20 per cm³": 10.5, "1e21 per cm³": 8.72}, "defects_per_cm3_that_lower_it_by": {"a tenth": 3.9e+20, "half": "over 1e21"}, "with_1e20_defects_per_cm3": {"fall_at_300_K_percent": 3.1, "added_thermal_resistivity_at_300_K_m_K_per_kW": 3.0, "conductivity_at_300_K_with_part_of_the_scattering_W_per_m_K": {"the change of mass alone": 10.8, "the change of the bonds alone": 10.5}, "other_conductivities_W_per_m_K": {"along a, at 300 K": {"pure": 10.4, "with_defects": 10.1}, "along b, at 300 K": {"pure": 12.8, "with_defects": 12.4}, "across a and b, at 300 K": {"pure": 9.34, "with_defects": 9.03}, "at 200 K": {"pure": 17.9, "with_defects": 16.9}, "at 400 K": {"pure": 7.98, "with_defects": 7.81}, "at 600 K": {"pure": 5.42, "with_defects": 5.35}, "with boundaries that limit free paths to 20 nm, at 300 K": {"pure": 5.16, "with_defects": 4.98}, "with boundaries that limit free paths to 100 nm, at 300 K": {"pure": 7.55, "with_defects": 7.27}, "with boundaries that limit free paths to 1000 nm, at 300 K": {"pure": 9.64, "with_defects": 9.31}}, "below_which_half_of_the_heat_is_carried_by_relaxation_times_at_300_K": {"frequency_THz": {"pure": 2.8}, "free_path_nm": {"pure": 28}}, "mean_scattering_rates_of_phonons_at_300_K_per_ns": {"1.5 THz": {"by_the_defects": 0.2, "by_their_mass_alone": 0.0007, "by_their_bonds_alone": 0.19, "in_the_pure_crystal": 55}, "2 THz": {"by_the_defects": 0.62, "by_their_mass_alone": 0.0025, "by_their_bonds_alone": 0.61, "in_the_pure_crystal": 86}, "3 THz": {"by_the_defects": 5.0, "by_their_mass_alone": 0.022, "by_their_bonds_alone": 4.5, "in_the_pure_crystal": 170}, "4 THz": {"by_the_defects": 23, "by_their_mass_alone": 0.36, "by_their_bonds_alone": 18, "in_the_pure_crystal": 270}, "6 THz": {"by_the_defects": 46, "by_their_mass_alone": 2.0, "by_their_bonds_alone": 41, "in_the_pure_crystal": 480}, "8 THz": {"by_the_defects": 45, "by_their_mass_alone": 2.8, "by_their_bonds_alone": 40, "in_the_pure_crystal": 710}}}, "lowest_resonance": "none up to 9.6 THz, below which over 90% of the pure crystal's heat is carried", "the_guest's_neighbours": [{"to": "1 Zr", "distance_Å": 2.16, "stretching_constant_eV_per_Å2": 3.7}, {"to": "1 Zr", "distance_Å": 2.19, "stretching_constant_eV_per_Å2": 2.5}, {"to": "1 Zr", "distance_Å": 2.29, "stretching_constant_eV_per_Å2": 1.3}, {"to": "1 O", "distance_Å": 2.49, "stretching_constant_eV_per_Å2": 3.4}, {"to": "1 O", "distance_Å": 2.55, "stretching_constant_eV_per_Å2": 3.2}], "O's_neighbours_in_the_pure_crystal": [{"to": "1 Zr", "distance_Å": 2.05, "stretching_constant_eV_per_Å2": 6.1}, {"to": "1 Zr", "distance_Å": 2.06, "stretching_constant_eV_per_Å2": 5.7}, {"to": "1 Zr", "distance_Å": 2.15, "stretching_constant_eV_per_Å2": 3.3}, {"to": "1 O", "distance_Å": 2.54, "stretching_constant_eV_per_Å2": 4.3}, {"to": "1 O", "distance_Å": 2.58, "stretching_constant_eV_per_Å2": 4.3}], "principal_stiffnesses_against_moving_that_atom_alone_eV_per_Å2": {"F": [2.6, 7.8, 14.4], "O in the pure crystal": [4.2, 12.8, 23.3]}}}, "agreement": "At 300 K, 1e20 of these defects per cm³ lower the mean conductivity by 3.3% in r²SCAN, 3.4% in HSE06 and 3.1% in PBEsol. So the methods agree closely on the added resistivity, whose largest value is 1.09 times the smallest. Beside that of the O that it replaces, the guest's mean stiffness is 38% lower in r²SCAN, 40% lower in HSE06 and 39% lower in PBEsol. In every method the change of the bonds alone scatters more than that of mass. The lowest resonance is at 9.7 THz in r²SCAN and 9.8 THz in HSE06, but PBEsol has none in the range that was searched.", "structure": {"host": {"cell_in_Å": {"r²SCAN": {"a": 5.153, "b": 5.229, "c": 5.327, "β": 99.356}, "HSE06": {"a": 5.146, "b": 5.204, "c": 5.318, "β": 99.431}, "PBEsol": {"a": 5.128, "b": 5.215, "c": 5.293, "β": 99.557}}, "sites_in_r²SCAN": [["Zr", "4e", 0.2237, 0.0419, 0.2903], ["O", "4e", 0.0506, 0.7425, 0.5215], ["O", "4e", 0.4302, 0.1654, 0.6567]], "starting_structure": "a measured one from the Crystallography Open Database"}, "the_guest's_place_in_r²SCAN_as_fractions_of_the_cell": [0.439, 0.166, 0.666], "nearby_atoms_in_r²SCAN_in_Å_from_the_guest_with_x_along_a_and_y_in_the_plane_of_a_and_b": [["F", 0.0, 0.0, 0.0], ["Zr", 1.82, -1.15, 0.25], ["Zr", -1.29, 1.63, 0.71], ["Zr", -0.81, -0.7, -2.04], ["O", -2.26, 0.49, -0.95], ["O", 0.94, -1.72, -1.65], ["O", -0.47, 0.86, 2.55], ["O", 0.51, 2.57, 0.9], ["O", 0.52, -2.56, 0.94], ["O", 0.37, 0.87, -2.63], ["O", 2.36, 0.37, 1.64], ["O", -1.85, -2.19, -0.76], ["O", 2.78, 0.46, -0.98], ["O", -2.8, 0.41, 1.65]]}, "notes": {"on all the methods": ["These values are for this defect alone, spread at random, with no clusters or precipitates. The higher concentrations may be far more than the crystal can dissolve.", "A charged defect comes with free carriers or with other defects that balance its charge, and their own scattering is left out, as is any heat that carriers conduct. For a shallow dopant, the free carriers can scatter more than the dopant does.", "The charge's pull on the ions is included only within the supercell. In 16 tests in r²SCAN, carrying it on to 11 Å by Coulomb's law typically raised the added resistivity by about 10% (from −4 to +21%), so it's probably a little low here, unless other charges screen that pull. The rates at the lowest frequencies typically rose by half, and at most nearly threefold, while some others fell. In 56 more tests it moved the lowest resonance by over 10% in about a tenth, and at most by a factor of two.", "Spin–orbit coupling is left out.", "In r²SCAN, the added resistivity at 1e20 per cm³ changes by 1.2% without the finest mesh of wavevectors, by relaxation times, and by 3.9% if the second neighbours' own force constants come from the strain alone.", "One of the pure crystal's shear moduli can be found from its long waves in two ways, which elasticity requires to agree. As speeds of sound, they differ by 9% in r²SCAN, probably from errors in the supercell's most distant force constants. ", "The fit of r²SCAN's third-order constants leaves 11% of the cubic forces unexplained, against 3 to 6% in most of our crystals, so the pure crystal's scattering is less sure.", "The pure crystal's own force constants and scattering rates were calculated once beforehand, in 842 core-hours, which the runs below leave out.", "VASP prints its BRMIX warning once in a charged cell's first, rough run, since that starts from neutral atoms' density. That one is harmless."]}, "run_times": ["r²SCAN relaxation in VASP (72 atoms): 540 s on 16 vCPUs (AMD EPYC).", "r²SCAN force constants in VASP, 3 runs (72 atoms): 1,389 to 5,863 s each on 16 vCPUs (AMD EPYC, Intel Xeon).", "the change in the force constants, and the supercell's stability, 4 runs: 1 to 2 s each on 4 vCPUs (AMD EPYC, Intel Xeon).", "r²SCAN relaxation in VASP (144 atoms): 813 s on 32 vCPUs (AMD EPYC).", "r²SCAN force constants in VASP, 6 runs (144 atoms): 1,194 to 2,404 s each on 32 vCPUs (AMD EPYC).", "the T-matrix, and the Boltzmann equation in phono3py, 3 runs: 183 to 239 s each on 16 vCPUs (AMD EPYC, Intel Xeon).", "the scattering's phase shifts, for any resonances, 3 runs: 57 to 76 s each on 16 vCPUs (AMD EPYC, Intel Xeon).", "HSE06 relaxation in VASP (72 atoms): 659 s on 32 vCPUs (Intel Xeon).", "HSE06 force constants in VASP, 3 runs (72 atoms): 1,704 to 2,208 s each on 32 vCPUs (Intel Xeon).", "PBEsol relaxation in VASP (72 atoms): 234 s on 16 vCPUs (AMD EPYC).", "PBEsol force constants in VASP (72 atoms): 1,977 s on 16 vCPUs (Intel Xeon)."]}